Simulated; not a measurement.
{"material": "amorphous Al₆₂B₃₈ oxynitride with 49% N", "family": "silicate glasses and oxynitrides", "design": {"base": "Al", "second": "B", "second_percent": 38, "third": null, "third_percent": 0, "fourth": null, "fourth_percent": 0, "nitrogen": 49}, "nominal_atomic_percent": {"Al": 28.12, "B": 17.23, "N": 26.78, "O": 27.87}, "method": "One cell of this glass, which learned potentials quenched from the melt and DFT then relaxed. One cell's values scatter about the glass's. Springs kept the hot anions from pairing. So fast a quench leaves more disorder than a real glass has, and the composition may really crystallise or unmix. VASP then calculated the cells in r²SCAN+rVV10 at one k-point, without spin. A cell counts as relaxed if no force is over 0.15 eV/Å. A learned potential proposes how the ions follow a strain or a field, and directions in which it slides are pinned. That can leave one cell's modulus a fifth too high. The moduli are Voigt's averages, an upper bound. Neighbours are counted within 1.32 times the cation's usual distance to its three nearest anions, and their means are over the cations. The mean bond length averages each kind of bond's median. The formation energy is from the elements' crystals and molecules, whose runs had their own cutoff and k-meshes, with no correction. The electrons' responses are plain r²SCAN's. The spectrum is of independent electrons on a finer mesh, with the empty bands raised by HSE06's shift. Tauc's line is fitted where α is 30,000 to 200,000 per cm, and no gap is given where it ends well below the cells' lowest transitions. The index is at 633 nm, from ε∞ in a finite field, with that spectrum's dispersion.", "check_against_measurements": {"summary": "Against measurements on dense films and bulk glasses of oxides and oxynitrides, this method's mean error, and its root-mean-square error in a change, were: density 1% low and 5% (45 cases); Young's modulus 18% low and 21% (29 cases); index 1% high and 3% (34 cases); dielectric constant κ 3% low and 37% (76 cases); Tauc gap 13% low and 23% (31 cases, and 1 with no value). Over amorphous materials of all sorts, they were 1% high and 2% for 50 bond lengths, and 1% high and 13% for 53 coordination numbers. No formation energy or thermal conductivity was compared.", "properties": {"density": {"bar": "met", "least_change_taken_as_resolved": "12%"}, "Young's modulus": {"bar": "missed, with an error in a change of 21% (23% among films), against a bar of 11% and 64% for predicting no change", "least_change_taken_as_resolved": "26%"}, "refractive index": {"bar": "missed, with an error in a change of 4.1% among films, against a bar of 3.5% and 19% for predicting no change", "least_change_taken_as_resolved": "7%"}, "dielectric constant κ": {"bar": "missed, with an error in a change of 37% (45% among films), against a bar of 15% and 90% for predicting no change", "least_change_taken_as_resolved": "45%"}, "Tauc gap": {"bar": "missed, with an error in a change of 23%, against a bar of 9% and 39% for predicting no change", "least_change_taken_as_resolved": "26%"}, "mean bond length": {"bar": "missed, with an error in a change of 2.7% among films, against a bar of 2% and 22% for predicting no change", "least_change_taken_as_resolved": "4%"}, "mean coordination number": {"bar": "missed, with an error in a change of 13% (15% among films), against a bar of 10% and 69% for predicting no change", "least_change_taken_as_resolved": "17%"}}}, "caution": "Some of these results are doubtful; see the notes after them.", "atoms_in_the_cell": {"Al": 27, "B": 17, "N": 26, "O": 27}, "density_g_per_cm3": 2.757, "youngs_modulus_gpa": 150.311, "mean_coordination": 3.795, "mean_bond_length_angstrom": 1.727, "formation_energy_ev_per_atom": -2.026, "static_dielectric_constant": 8.542, "refractive_index": 1.818, "tauc_gap_ev": 4.749, "bulk_modulus_gpa": 112.436, "shear_modulus_gpa": 58.844, "electronic_dielectric_constant": 3.227, "hse06_gap_between_levels_at_gamma_ev": 4.139, "failures": [], "structure_from_the_learned_potential": {"cubic_cell_side_angstrom": 10.14, "positions_angstrom": {"Al": [[4.865, 7.34, 9.757], [4.892, 6.928, 4.0], [2.439, 8.057, 1.858], [8.793, 3.735, 5.395], [5.992, 6.241, 6.734], [0.564, 5.118, 0.037], [7.801, 6.505, 3.928], [8.185, 3.352, 1.107], [6.158, 4.052, 3.561], [9.909, 0.68, 5.671], [7.59, 9.208, 9.35], [1.082, 5.444, 6.858], [4.407, 8.621, 6.639], [8.91, 7.826, 6.583], [1.008, 0.764, 2.852], [2.284, 0.839, 0.517], [4.882, 9.767, 0.887], [3.791, 2.068, 3.016], [4.209, 1.398, 8.159], [7.458, 8.642, 2.006], [8.08, 1.683, 3.449], [6.193, 3.409, 6.767], [5.338, 9.835, 3.954], [3.621, 4.538, 5.373], [3.18, 1.937, 5.712], [5.772, 4.538, 9.638], [7.968, 2.21, 8.857]], "B": [[7.926, 9.39, 4.647], [9.318, 4.066, 7.919], [1.338, 1.154, 7.989], [2.239, 6.471, 3.383], [1.327, 4.148, 4.412], [1.598, 8.056, 6.208], [2.508, 9.948, 4.917], [3.591, 5.942, 7.941], [8.912, 0.783, 1.034], [9.741, 4.682, 2.764], [1.637, 3.438, 1.905], [6.541, 6.198, 1.694], [3.249, 4.318, 0.012], [9.285, 7.396, 9.279], [4.488, 2.011, 0.591], [8.988, 6.283, 1.105], [6.274, 0.689, 7.692]], "N": [[2.117, 2.065, 2.025], [5.14, 0.043, 7.247], [3.327, 7.381, 3.318], [3.97, 0.918, 9.868], [6.197, 5.919, 3.125], [8.475, 7.909, 8.376], [8.713, 9.439, 5.765], [0.747, 3.898, 3.034], [0.574, 7.248, 6.474], [3.732, 0.628, 4.435], [0.183, 4.793, 8.381], [7.863, 6.882, 1.691], [2.01, 4.276, 0.757], [9.96, 6.849, 0.14], [1.236, 0.336, 4.594], [2.653, 8.881, 5.961], [4.605, 7.121, 7.823], [5.8, 6.039, 0.507], [4.358, 3.402, 0.028], [8.992, 1.93, 0.232], [2.863, 5.3, 6.945], [8.382, 3.325, 7.32], [4.933, 1.36, 1.804], [9.339, 4.865, 1.352], [8.278, 9.684, 0.807], [7.331, 3.043, 2.642]], "O": [[4.479, 3.015, 6.288], [2.292, 3.192, 4.931], [3.665, 8.309, 0.58], [2.238, 5.381, 4.28], [0.26, 1.201, 7.222], [1.298, 0.799, 9.266], [6.955, 3.843, 5.226], [8.932, 5.134, 3.832], [5.708, 8.991, 2.398], [6.037, 2.092, 8.015], [5.327, 8.384, 5.057], [9.075, 2.058, 4.862], [9.401, 0.911, 2.458], [5.948, 8.832, 9.859], [4.958, 5.763, 5.368], [6.009, 4.83, 7.807], [1.737, 9.7, 1.701], [1.261, 6.773, 2.451], [7.929, 8.323, 3.747], [3.47, 5.555, 9.339], [7.621, 6.669, 5.87], [7.241, 3.623, 9.794], [7.073, 0.322, 4.16], [0.37, 4.395, 5.555], [7.529, 0.451, 8.228], [2.608, 1.512, 7.361], [4.454, 3.577, 3.723]]}}, "structure_relaxed_by_dft": {"cubic_cell_side_angstrom": 10.096, "positions_angstrom": {"Al": [[4.833, 7.266, 9.694], [4.897, 6.97, 3.932], [2.36, 7.972, 1.826], [8.754, 3.735, 5.323], [5.954, 6.213, 6.701], [0.584, 5.095, 0.006], [7.779, 6.498, 3.957], [8.184, 3.366, 1.075], [6.132, 4.076, 3.511], [9.824, 0.695, 5.666], [7.538, 9.152, 9.312], [1.079, 5.402, 6.81], [4.388, 8.59, 6.566], [8.851, 7.808, 6.57], [0.976, 0.739, 2.857], [2.264, 0.8, 0.546], [4.834, 9.625, 0.902], [3.696, 2.086, 3.092], [4.218, 1.354, 8.207], [7.462, 8.628, 2.011], [8.025, 1.689, 3.408], [6.219, 3.409, 6.74], [5.258, 9.898, 3.79], [3.639, 4.537, 5.308], [3.215, 1.949, 5.748], [5.73, 4.512, 9.608], [7.919, 2.2, 8.807]], "B": [[7.836, 9.365, 4.646], [9.234, 4.055, 7.863], [1.351, 1.168, 7.971], [2.207, 6.431, 3.386], [1.328, 4.1, 4.383], [1.569, 8.009, 6.186], [2.452, 9.906, 4.923], [3.604, 5.871, 7.891], [8.881, 0.806, 0.998], [9.721, 4.695, 2.739], [1.615, 3.402, 1.89], [6.558, 6.211, 1.669], [3.276, 4.231, 0.06], [9.312, 7.384, 9.234], [4.501, 1.936, 0.728], [9.01, 6.304, 1.078], [6.251, 0.677, 7.647]], "N": [[2.095, 2.034, 2.022], [5.113, 0.034, 7.229], [3.299, 7.319, 3.26], [3.98, 0.884, 9.92], [6.211, 5.934, 3.093], [8.44, 7.858, 8.363], [8.592, 9.438, 5.786], [0.737, 3.87, 3.015], [0.541, 7.198, 6.435], [3.664, 0.646, 4.46], [0.156, 4.763, 8.328], [7.873, 6.898, 1.612], [2.008, 4.232, 0.741], [10.028, 6.863, 0.135], [1.163, 0.276, 4.587], [2.624, 8.84, 5.962], [4.578, 7.088, 7.766], [5.796, 6.009, 0.513], [4.391, 3.332, 0.162], [8.988, 1.95, 0.195], [2.853, 5.242, 6.915], [8.3, 3.312, 7.255], [4.872, 1.225, 1.972], [9.324, 4.872, 1.325], [8.232, 9.675, 0.792], [7.29, 3.054, 2.584]], "O": [[4.519, 3.051, 6.202], [2.307, 3.132, 4.867], [3.599, 8.206, 0.548], [2.226, 5.339, 4.28], [0.282, 1.248, 7.19], [1.316, 0.739, 9.229], [6.929, 3.88, 5.173], [8.921, 5.155, 3.818], [5.692, 8.85, 2.361], [5.995, 2.086, 7.994], [5.284, 8.435, 4.968], [9.005, 2.054, 4.826], [9.351, 0.941, 2.43], [5.896, 8.771, 9.791], [4.93, 5.8, 5.313], [5.958, 4.814, 7.779], [1.695, 9.628, 1.708], [1.174, 6.739, 2.505], [7.932, 8.293, 3.74], [3.566, 5.447, 9.294], [7.572, 6.653, 5.864], [7.216, 3.616, 9.737], [7.012, 0.337, 4.088], [0.374, 4.329, 5.532], [7.503, 0.451, 8.201], [2.637, 1.563, 7.393], [4.43, 3.62, 3.652]]}}, "notes_on_the_results": {"known_limit": "Over the 6 cells of amorphous Al₆₂B₃₈ oxynitride with 49% N, 6 of the 100 B atoms have only two neighbours. The learned potential's fast quench often leaves such atoms, so boron's coordination here, and the properties that depend on it, needn't be a real glass's."}, "run_times": ["melt and quench on the learned potential PET-MAD-S 1.6 (with VASP's single points, to correct its pressure), 6 runs (95 to 99 atoms): 6,645 to 11,014 s each on 4 vCPUs (AMD EPYC).", "r²SCAN+rVV10 relaxation in VASP, 6 runs (95 to 99 atoms): 226 to 645 s each on 16 vCPUs (AMD EPYC).", "r²SCAN response to a field in VASP, 4 runs (95 to 99 atoms): 375 to 657 s each on 16 vCPUs (AMD EPYC, Intel Xeon).", "r²SCAN+rVV10 force constants in VASP, 4 runs (95 to 99 atoms): 307 to 679 s each on 16 vCPUs (AMD EPYC, Intel Xeon).", "r²SCAN+rVV10 elastic constants in VASP, 6 runs (95 to 99 atoms): 577 to 1,177 s each on 16 vCPUs (AMD EPYC, Intel Xeon).", "HSE06 levels in VASP, 4 runs (95 to 99 atoms): 73 to 100 s each on 16 vCPUs (AMD EPYC, Intel Xeon).", "r²SCAN optical spectrum in VASP, 4 runs (95 to 99 atoms): 339 to 390 s each on 16 vCPUs (AMD EPYC, Intel Xeon)."]}